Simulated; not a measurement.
{"formula": "Ba2TiPoO6", "space_group": "Fm-3m", "property": "spin–orbit splittings at the band edges", "method": {"name": "r²SCAN with spin–orbit coupling", "program": "dft", "known_error": "In our tests on 11 semiconductors with no atom heavier than tellurium, r²SCAN's split-off energies were typically 5% under the measured ones (in Carrier and Wei, arXiv:cond-mat/0403409), while its gaps are usually too narrow, and its spin splittings have had only one test against measurement (Sakano et al., arXiv:1205.3005)."}, "notes": ["The bands, and so the gap, were made self-consistent with spin–orbit coupling, with no atom moved.", "The crystal has an inversion, which with time reversal keeps every level twofold, so no band's spins are split.", "The remaining notes are on the crystal's structure and ground state.", "Nearly all the compounds of Po from which the hull is built are copies of like elements' compounds, so a missing competing phase is likelier than usual.", "Without spin–orbit coupling, the gap in r²SCAN of a compound of Pb, Bi or Po can be far wider than the real one, as it is in PbTe and Bi₂Te₃.", "With spin–orbit coupling a gap in r²SCAN is usually too narrow, so it needn't be nearer the real one than the gap without."], "values": {"r²SCAN_gap_without_the_coupling_eV": 2.47, "r²SCAN_gap_with_the_coupling_eV": 1.9, "valence_top_at": "L", "conduction_bottom_at": "L", "valence_spin_splitting_meV": 0, "valence_spin_splitting_coefficient_α_eV_Å": 0, "conduction_spin_splitting_meV": 0, "conduction_spin_splitting_coefficient_α_eV_Å": 0}, "structure": {"cell": {"a": 8.392}, "sites": [["Ba", "8c", 0.25, 0.25, 0.25], ["Ti", "4a", 0, 0, 0], ["Po", "4b", 0.5, 0.5, 0.5], ["O", "24e", 0.2352, 0, 0]], "relaxed_in": "r²SCAN", "starting_structure": "a guess, made by putting other elements into another crystal's structure, with its cell estimated from like compounds, by learned potentials and a fit to DFT's volumes"}, "ground_state": {"method": "r²SCAN", "program": "dft", "energy_above_hull_meV_per_atom": 18, "magnetic_order": "none"}, "notes_on_the_results": {"notes": ["Without the coupling, the conduction edge at L has three levels within 156 meV. With it, the second pair of levels there lies 701 meV higher than the first, and the third 780 meV higher. The closest fit to one threefold level has a split-off energy of 729 meV. That doesn't count as a value, since without the coupling another level lies 997 meV higher, and the coupling here may be strong enough to mingle the two.", "Without the coupling, the valence edge isn't a threefold level that lies clear of the other bands, so it gets no split-off energy."]}, "run_times": {"this_property": ["r²SCAN+SOC single point with band energies (10 atoms, 4×4×4 k-mesh, with a search for the band edges over many further k-points): 22 s on 16 vCPUs (Intel Xeon)."]}}